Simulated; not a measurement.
{"formula": "TlFe2Cl6", "space_group": "C2", "property": "band gap and magnetic moments under pressure", "method": {"name": "r²SCAN+U+rVV10 (U = 2.5 eV on Fe), from cells of slightly less and more volume with the shape and atoms relaxed, at 0 K", "program": "dft", "known_error": "In our tests of r²SCAN on nine mostly stiff crystals without moments, the gap's dE/d ln V was on average 1.0 eV from the measured one and its dE/dP 7 meV per GPa, though a soft crystal's error per GPa can be many times that, and those tests say nothing of a magnet's slopes."}, "notes": ["The slopes leave out spin–orbit coupling, which can change them.", "The remaining notes are on the crystal's structure and ground state.", "In our tests on five chlorides and bromides, the gap in r²SCAN with a U was up to 1.5 eV too narrow.", "r²SCAN+U+rVV10 can choose the wrong magnetic order, or give one to a crystal that really has none.", "With a U, an order of the d orbitals can distort a crystal far more than it really does."], "caution": "Some of these results are doubtful; see the notes after them.", "structure": {"cell": {"a": 12.792, "b": 13.916, "c": 6.065, "beta": 97.38}, "sites": [["Tl", "2a", 0, 0, 0], ["Tl", "2b", 0, 0.2415, 0.5], ["Fe", "4c", 0.1905, 0.6966, 0.9885], ["Fe", "4c", 0.1939, 0.5296, 0.4711], ["Cl", "4c", 0.1007, 0.412, 0.2966], ["Cl", "4c", 0.1194, 0.8225, 0.8192], ["Cl", "4c", 0.1292, 0.0332, 0.482], ["Cl", "4c", 0.1327, 0.5588, 0.8258], ["Cl", "4c", 0.1363, 0.201, 0.9883], ["Cl", "4c", 0.1411, 0.6883, 0.3294]], "relaxed_in": "r²SCAN+U+rVV10 (U = 2.5 eV on Fe)", "starting_structure": "a calculated one from the Open Quantum Materials Database"}, "values": {"gap_slope_with_pressure_meV_per_GPa": -22.1, "gap_slope_with_log_volume_eV": 0.28, "least_direct_gap_slope_with_log_volume_eV": 0.25, "log_moment_slope_with_log_volume": 0.03, "hydrostatic_bulk_modulus_GPa": 12.5}, "ground_state": {"method": "r²SCAN+U+rVV10", "program": "dft", "energy_above_hull_meV_per_atom": 98, "band_gap_eV": 1.29, "band_gap_with_spin_orbit_eV": 1.29, "magnetic_order": "antiferromagnetic"}, "notes_on_the_results": {"notes": ["With 2% less and more volume (steps of 0.02 in ln V), and the shape and atoms relaxed, in the same magnetic order, the pressure changes by +0.27 and −0.23 GPa, which is a bulk modulus of 12.5 GPa. Each 1% of volume changes a by 0.45%, b by 0.13% and c by 0.41%, and the angles too.", "The r²SCAN+U+rVV10 gap changes by −5 meV when squeezed and by +6 meV when stretched, so dE/d ln V is 0.28 eV and dE/dP is −22.1 meV per GPa.", "The least direct gap changes by −5 meV when squeezed and by +5 meV when stretched, so its dE/d ln V is 0.25 eV and its dE/dP is −19.7 meV per GPa.", "The integral of the spin density's size, which is 0.98 μB per atom, changes by −0.06% when squeezed and by +0.05% when stretched, so d ln m/d ln V is 0.03.", "Its elastic constants didn't settle whether the structure is mechanically stable, and these results are for it with its symmetry kept.", "A slope of under 1 eV in the volume is within the method's error, so even its sign is unsure.", "The remaining notes are on the crystal's structure and ground state.", "The crystal's relaxation began in space group C2/c with 18 atoms in the primitive cell, and didn't keep that symmetry."]}, "run_times": {"this_property": ["r²SCAN+U+rVV10 relaxation in a fixed cell, 9 runs (36 atoms, 40 k-points, spin-polarised): from 80 s (1 step) to 8.3 min (7 steps) on 16 vCPUs (Intel Xeon), summing to 43 min.", "r²SCAN+U+rVV10 single point with band energies, 3 runs (36 atoms, 40 k-points, bands at 28 k-points, spin-polarised): 2.6 to 3.9 min each on 16 vCPUs (Intel Xeon), summing to 9.7 min.", "Together these used 14 vCPU-hours."]}}